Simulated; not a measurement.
{"formula": "HfMn2B2", "space_group": "I4/mmm", "property": "magnetic ground state among collinear orders", "method": {"name": "r²SCAN", "program": "dft", "known_error": "On metals of V to Ni other than oxides and halides in our tests, it told rightly whether a magnet has a net moment or is an antiferromagnet in 82 of 96, made strong magnets' net moments 14% too large on average, and gave moments to 13 of 22 that have no magnetic order. Its competing phases and elements may have used any of our builds. Put on one zero, their energies agreed within 0.13 meV per atom in nine of ten, but about one magnetic run in fifty ended in another state."}, "notes": ["The moments are spins alone, and a site's is that within a sphere whose radius is about 0.4 of its atom's shortest bond.", "The values with spin–orbit coupling rest on a further run, with no atom moved and the spins started along c. All the others leave it out.", "Plain r²SCAN's moments in the antiferromagnetic metals that we tested were about right where the measured ones are large, but 1 to 2 μB too high where those are about 2 μB or less. Plain r²SCAN also gives moments, small or large, to many metals that have no magnetic order."], "caution": "Some of these results are doubtful; see the notes after them.", "structure": {"cell": {"a": 3.452, "c": 9.153}, "sites": [["Hf", "2a", 0, 0, 0], ["Mn", "4d", 0, 0.5, 0.25], ["B", "4e", 0, 0, 0.4013]], "relaxed_in": "r²SCAN", "starting_structure": "a calculated one from the Open Quantum Materials Database"}, "values": {"magnetic_order": "antiferromagnetic", "kind_of_order_is_decided_in_this_method": true, "net_moment_μB_per_formula_unit": 0.0, "site_moments_μB": {"Mn": [2.33, -2.33]}, "with_spin_orbit": {"sizes_of_spin_moments_μB": {"Mn": 2.32}}, "without_it_on_the_same_k_points": {"sizes_of_spin_moments_μB": {"Mn": 2.32}}, "list_of_orders": [{"order": "the ground state's order (spins opposed in all of the Mn–Mn pairs at 2.41 Å and all at 4.59 Å)", "energy_meV_per_magnetic_atom": -36}, {"order": "spins opposed in none of the Mn–Mn pairs at 2.41 Å and all at 4.59 Å", "energy_meV_per_magnetic_atom": -3.8}, {"order": "parallel spins (1.8 μB on Mn)", "energy_meV_per_magnetic_atom": 0}, {"order": "spins opposed in 1/4 of the Mn–Mn pairs at 2.41 Å and none at 4.59 Å (1.8 μB on Mn)", "energy_meV_per_magnetic_atom": 50}]}, "ground_state": {"method": "r²SCAN", "program": "dft", "energy_above_hull_meV_per_atom": 103}, "notes_on_the_results": {"notes": ["By their coarse meshes of k-points, the list's energies can be several meV off.", "Spins are opposed in all of the Mn–Mn pairs at 2.44 Å and in none at 3.45 Å. The spins form alternating (101) layers, 1.6 Å apart.", "This is the lowest state found from 15 collinear starts. The list's distances and energies, per Mn, are from rougher runs with fewer k-points, on the structure relaxed from parallel spins. With the two compared states relaxed and with the full k-points, this state lies 47 meV per Mn below parallel spins. The list leaves out further states, from +53 up."]}}